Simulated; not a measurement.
{"step": "Al(C2H5)3Cl* + RuCl(CO)3* → Al(C2H5)2Cl* + Ru(C2H5)Cl(CO)3*", "face": "RuAl(100)", "about": "Part of a network of reactions for the thermal atomic layer deposition of RuAl on itself. The slab was cut from the crystal at rev-vdW-DF2's lattice (a = 2.993 Å), and is 8.8 Å thick, with its lowest 57% of atoms held and Al outermost. In rev-vdW-DF2 it had the lowest surface energy of 8 endings of 5 low-index faces that aren't polar, each in its smallest cell, at chemical potentials midway between those of the film's equilibria with its two neighbouring solids. In rev-vdW-DF2's tests of this slab with Cl, CO and an adatom, a finer k-mesh than the energies' moved an energy of adsorption by up to 0.02 eV (0.9%), a wider cell (where the site was the same) by 0.02 eV (0.9%), and more held layers by 0.02 eV (1.2%), where the percentages are of those energies' mean size.", "method": "Plane-wave PAW DFT in our DFT code. rev-vdW-DF2 made the structures and vibrations, from starts that learned potentials proposed, and r²SCAN+rVV10, optB88-vdW and RPBE are single points on those structures. optB88-vdW is close kin to rev-vdW-DF2, so their agreement shows little, and RPBE has no dispersion, so it binds large fragments too weakly. A star marks what is adsorbed. Each fragment is alone in its cell on a clean face, where a film that grows is crowded and rough. Energies are electronic, with no zero-point energy unless they say so. The slab is Al72Ru54, with its lowest 72 atoms held, in a cell of 1.61 nm² by 30 Å, with a dipole correction. Its k-mesh is 2×2 shifted for structures and 3×3 for energies, which are extrapolated from a Gaussian smearing of 0.2 eV. Each energy had a search for lower electronic states. rev-vdW-DF2's also tested for a magnet, and the other methods have spin only where it found one. Wavenumbers are with the slab held still, so by the reduced mass the stretch of a bond to one of its atoms is too low, by up to about half where that atom is much the lighter. Reactants and products are each at their lowest found, and apart, from runs that aren't among those timed here. Atoms count as bonded within 1.22 times the sum of their covalent radii plus 0.1 Å, and hollows of different stacking aren't told apart.", "search": "The learned potential PET-MAD began 36 scans and 80 guesses with the bonds half made, and refined the lowest, which it also tried at 24 other places. Another learned potential climbed from 32 copies of the lowest tops. DFT tried 3 of the lowest paths, and a lower one may exist. Moves between sites and conformers are taken to be faster than the step. One calculator jumped between all these structures, which is the likely cause of any warning on its trajectory's energy.", "known_errors": ["Against 15 barriers of small molecules on Ru, Rh, Ir and NiAl, derived from measurements (three are those of functionals that match molecular beams, one of them RPBE), the mean absolute error was 0.41 eV (46% of the mean size) in rev-vdW-DF2, 0.50 (55%) in r²SCAN+rVV10, 0.35 (39%) in optB88-vdW and 0.16 (18%) in RPBE. On average rev-vdW-DF2 put the 7 from the gas 0.56 eV (77%) too low, the 5 splittings on the surface 0.29 eV (31%) too low and the 3 recombinations 0.28 eV (22%) too high. In rev-vdW-DF2, 29 differences between them of over 0.2 eV (0.87 on average) were 58% off, and 86% had the right sign. So rev-vdW-DF2 missed our pass mark (0.2 eV and 25%, with differences under 50% off and 85% right in sign). RPBE met it. Trends between faces are barely tested. No measured case had a halogen, a precursor or a large ligand, or was on Mo or a silicide.", "In all 26 whole reactions that were checked against tabulated enthalpies (of metal halides, carbonyls and RuO₄), all four methods put the way from the gaseous precursor to the film too far uphill, by a mean 1.6 to 1.9 eV a molecule (47% to 57% of the mean size). Their spread doesn't show this error, and how it's shared among the steps is unknown.", "A random 162 steps were searched again on PET-MAD alone, about three times as hard and from another seed. In rev-vdW-DF2 its top was over 0.1 eV lower (about 14% of a typical barrier) in 24, and that much higher in 11. Only 10 of the lower ones were converged saddles that lead to the products, and those were at most 0.5 eV lower.", "As a test of the program alone, VASP made r²SCAN+rVV10 single points on the same structures for 1099 steps of smaller fragments without spin. Its barriers differed from our DFT code's by a mean 0.004 eV (0.6% of their mean size), and by at most 0.03."], "outcome": "The top is a saddle that was converged on DFT's forces, with a negative curvature along its mode. DFT relaxations from its two sides gave the structures before and after it. Those could stop at 0.05 eV/Å, so either may be a shelf and no true minimum. The Al–C distance is already 2.55 Å in the minimum before this saddle, which is past what counts as a bond. ", "top_above_the_reactants_eV": {"r²SCAN+rVV10": 2.52, "optB88-vdW": 2.19, "RPBE": 2.42}, "reaction_energy_eV": {"rev-vdW-DF2": 0.2, "r²SCAN+rVV10": 0.18, "optB88-vdW": 0.23, "RPBE": 0.33, "range": "0.15 eV, 64% of their mean size (0.05 eV without RPBE)", "signs": "agree"}, "rates": {"about": "By transition-state theory, at kT/h over the highest in free energy of the top and the two sides, with no tunnelling, diffusion or count of equivalent paths. Where two fragments meet, a constant is per site, and is to be multiplied by both coverages. The adsorbate's atoms vibrate harmonically on a rigid slab, with imaginary modes and those under 50 cm⁻¹ raised to that, which understates the entropy of what is loosely bound.", "°C": [200, 300, 400], "forward": {"rev-vdW-DF2_zero_point_change_to_the_top_eV": -0.04, "rev-vdW-DF2_prefactor_over_the_top_at_300_°C_per_s": "3.3e+13", "log10_rate_constant_per_s": {"rev-vdW-DF2": [-10.6, -6.3, -3.3], "r²SCAN+rVV10": [-13.0, -8.3, -5.0], "optB88-vdW": [-9.5, -5.4, -2.6], "RPBE": [-11.9, -7.4, -4.3], "range": [3.5, 2.9, 2.4], "range_without_RPBE": [3.5, 2.9, 2.4]}}, "backward": {"rev-vdW-DF2_zero_point_change_to_the_top_eV": -0.11, "rev-vdW-DF2_prefactor_over_the_top_at_300_°C_per_s": "3.0e+14", "log10_rate_constant_per_s": {"rev-vdW-DF2": [-6.7, -2.9, -0.2], "r²SCAN+rVV10": [-9.3, -5.1, -2.1], "optB88-vdW": [-5.3, -1.8, 0.7], "RPBE": [-6.7, -2.9, -0.2], "range": [4.0, 3.3, 2.8], "range_without_RPBE": [4.0, 3.3, 2.8]}}}, "in_rev-vdW-DF2": {"apart": {"Al(C2H5)3Cl*": "C to 1 Al; Cl to 1 Al", "RuCl(CO)3*": "Ru to 3 Al and 1 Ru; C to 4 Al and 1 Ru; O to 2 Al; Cl to 1 Al", "Al(C2H5)2Cl*": "Al to 4 Al and 1 Ru; C to 1 Al; Cl to 1 Al", "Ru(C2H5)Cl(CO)3*": "Ru to 3 Al; C to 1 Al (×2); Cl to 1 Al"}, "along_the_path": {"before": {"eV_against_the_top_on_the_structures_mesh": -1.6, "parting_Al1–C2_Å": 2.55, "forming_C2–Ru24_Å": 4.55, "bonded": "C to 1 Al (×3); Ru to 4 Al; Cl to 1 Al"}, "top": {"eV_against_the_top_on_the_structures_mesh": 0.0, "parting_Al1–C2_Å": 2.8, "forming_C2–Ru24_Å": 2.95, "bonded": "C to 1 Al (×3); Ru to 4 Al; Cl to 1 Al"}, "after": {"eV_against_the_top_on_the_structures_mesh": -1.21, "parting_Al1–C2_Å": 4.1, "forming_C2–Ru24_Å": 2.22, "bonded": "C to 1 Al (×3); H to 1 Al; Ru to 4 Al; Cl to 1 Al"}}, "at_the_top": {"bonds_to_the_slab_Å": {"C2–Al(s)": [2.13], "Ru24–Al(s)": [2.83, 2.86, 2.9, 2.98], "C25–Al(s)": [2.16], "C27–Al(s)": [2.15], "Cl31–Al(s)": [2.3]}, "own_bonds_Å": {"C2–C5": 1.52, "Al1–C9": 2.0, "C9–C12": 1.53, "Al1–C16": 1.98, "C16–C19": 1.54, "Al1–Cl23": 2.13, "Ru24–C25": 2.02, "C25–O26": 1.18, "Ru24–C27": 2.03, "C27–O28": 1.19, "Ru24–C29": 1.89, "C29–O30": 1.15, "Ru24–Cl31": 2.5}, "bader_charge_e": -2.63, "bader_charges_e": {"Al1": 2.24, "C2": -0.6, "C5": 0.01, "C9": -0.67, "C12": 0.04, "C16": -0.66, "C19": 0.03, "Cl23": -0.81, "Ru24": 0.38, "C25": 0.44, "O26": -1.1, "C27": 0.42, "O28": -1.09, "C29": 0.98, "O30": -1.09, "Cl31": -0.71}, "work_function_eV": {"clean": 3.39, "with_it": 4.59}, "largest_move_of_a_slab_atom_Å": 0.28, "wavenumbers_cm-1": "122i 19 37 41 45 53 54 60 63 74 78 81 82 89 95 99 106 109 115 138 147 158 176 182 185 193 198 229 233 241 271 281 333 343 374 381 394 410 429 441 461 491 535 543 565 598 624 660 827 880 886 893 910 934 978 987 989 1059 1121 1156 1172 1197 1199 1343 1344 1363 1366 1382 1389 1411 1422 1437 1438 1439 1445 1730 1776 2007 2715 2824 2827 2832 2876 2891 2912 2932 2934 2944 2955 2973 2979 2994 3020", "structure_Å": "Al1 0.00 0.00 3.81; C2 -2.17 -0.95 2.32; H3 -1.71 -1.66 3.03; H4 -1.38 -0.21 2.03; C5 -3.37 -0.26 2.96; H6 -3.71 0.61 2.36; H7 -4.22 -0.95 3.06; H8 -3.15 0.14 3.97; C9 1.51 -0.97 2.93; H10 1.04 -1.73 2.27; H11 2.01 -0.22 2.28; C12 2.52 -1.64 3.86; H13 3.01 -0.90 4.52; H14 3.32 -2.15 3.30; H15 2.04 -2.38 4.51; C16 -0.29 1.94 3.54; H17 -0.93 2.12 2.65; H18 -0.87 2.33 4.40; C19 1.02 2.74 3.39; H20 0.84 3.81 3.21; H21 1.63 2.36 2.55; H22 1.66 2.66 4.29; Cl23 -0.68 -0.85 5.64; Ru24 -2.41 -3.88 2.11; C25 -4.40 -3.63 2.32; O26 -5.24 -3.53 3.14; C27 -0.38 -3.95 2.30; O28 0.43 -4.17 3.13; C29 -2.43 -3.84 4.01; O30 -2.48 -3.91 5.15; Cl31 -2.50 -6.38 2.33; Al(s) -2.36 -1.54 0.28; Al(s) -4.48 -3.68 0.16; Al(s) -0.26 -3.69 0.17; Al(s) -2.38 -5.86 0.09"}}, "notes": ["Whatever has over nine atoms other than H is in a wider cell than the rest. Each energy is taken against its own cell's clean slab."], "doubts": ["Some of these results are doubtful; see the notes after them."], "notes_on_the_results": {"doubts": ["Al(C2H5)3Cl* has a pose 0.18 eV lower in rev-vdW-DF2 that counts as broken, though its Al–C distance is only 2.81 Å, so its energy depends on where a bond is taken to end."]}, "run_times": ["a search for a fragment's poses with the learned potential PET-MAD (149 atoms): 1,273 s on 16 vCPUs (Intel Xeon).", "a search for a step's saddles with the learned potential PET-MAD (157 atoms): 7,872 s on 16 vCPUs (AMD EPYC).", "rev-vdW-DF2 search for a saddle and its ends in our DFT code, with the learned potential PET-MAD choosing the steps, 4 runs (157 atoms): 869 to 17,477 s each on 16 vCPUs (AMD EPYC, Intel Xeon).", "rev-vdW-DF2 relaxation of a slab in our DFT code (126 atoms): 84 s on 16 vCPUs (AMD EPYC).", "rev-vdW-DF2 single point on a slab in our DFT code, with a search for lower electronic states, 3 runs (126 to 157 atoms): 59 to 2,007 s each on 16 vCPUs (AMD EPYC, Intel Xeon).", "r²SCAN+rVV10 single point on a slab in our DFT code, with a search for lower electronic states, 2 runs (126 to 157 atoms): 273 to 436 s each on 16 vCPUs (AMD EPYC).", "optB88-vdW single point on a slab in our DFT code, with a search for lower electronic states, 2 runs (126 to 157 atoms): 100 to 329 s each on 16 vCPUs (AMD EPYC, Intel Xeon).", "RPBE single point on a slab in our DFT code, with a search for lower electronic states, 2 runs (126 to 157 atoms): 68 to 212 s each on 16 vCPUs (AMD EPYC).", "searches for saddles and their ends with a learned potential, and not DFT (157 atoms): 36 s on one shared H100.", "rev-vdW-DF2 force constants of an adsorbate by finite differences in our DFT code, 6 runs (157 atoms): 1,125 to 3,320 s each on 16 vCPUs (AMD EPYC, Intel Xeon)."]}